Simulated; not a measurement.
{"formula": "Cs3CdGe2Br9", "space_group": "P-3m1", "property": "orbital make-up of the electronic states", "method": {"name": "r²SCAN+rVV10, with Löwdin's projections of the states", "program": "our DFT code", "known_error": "In our tests on 61 crystals, our DFT code and VASP agreed within 0.05 eV on a centre and 1 point on a share nine times in ten, but another choice of orbitals often changes a share by 10 to 60% of itself, and typically moves a centre by 0.1 eV, or by 0.3 for an early metal's d and 0.7 for a metal's p."}, "notes": ["Our DFT code projects the states on free atoms' orbitals, made orthogonal by Löwdin's method, and our own script averages over energy, so counts and shares are approximate.", "A shell's centre is the mean energy of the middle 80% of its filled states, over all its element's atoms, and its marks are the means around their 10% and 90% points. Its count includes its share of the bonds, so a formally empty shell has one too.", "In our tests against measurement (in arXiv:1505.05245 and arXiv:2007.11150), r²SCAN put the d states of Zn and Cd 1.6 to 3.2 eV too high.", "Energies are from the valence-band top, and states are counted down to −17 eV. A shell may have gaps between its marks, so its centre is a mean and needn't be a level. Weight in a distant band can pull a mark far out, and the centre too.", "The shares of the highest filled and the lowest empty state are means over any states that are degenerate with them. Those within 0.3 eV can differ, since a flatter band nearby can outweigh that state.", "The rest of the states lies in shells that aren't named, such as most elements' outer s, or in no orbital, as between the atoms. Most metals' empty p shells aren't projected on, so their neighbours' counts and shares take in part of that weight.", "The empty d shell of Cs isn't projected on, so the other atoms' shares take in part of that weight.", "These states are calculated without spin–orbit coupling, which would split Br 4p and Cs 5p.", "The remaining notes are on the crystal's structure and ground state.", "The gap of a halide in r²SCAN+rVV10 is typically 25 to 35% too narrow, by our tests."], "structure": {"cell": {"a": 7.78, "c": 9.528}, "sites": [["Cs", "1a", 0, 0, 0], ["Cs", "2d", "1/3", "2/3", 0.3359], ["Cd", "1b", 0, 0, 0.5], ["Ge", "2d", "1/3", "2/3", 0.8352], ["Br", "3e", 0.5, 0, 0], ["Br", "6i", 0.1665, 0.8335, 0.6669]], "relaxed_in": "r²SCAN+rVV10", "starting_structure": "a calculated one from the Alexandria database"}, "values": {"filled_shells": {"Cs 5p": {"electrons_per_atom": 6.0, "centre_eV": -7.59, "lower_mark_eV": -7.6, "upper_mark_eV": -7.5}, "Cd 4d": {"electrons_per_atom": 10.0, "centre_eV": -8.25, "lower_mark_eV": -8.5, "upper_mark_eV": -8.0}, "Ge 4s": {"electrons_per_atom": 1.9, "centre_eV": -6.5, "lower_mark_eV": -10.1, "upper_mark_eV": -0.5}, "Ge 4p": {"electrons_per_atom": 1.7, "centre_eV": null, "lower_mark_eV": null, "upper_mark_eV": -2.0}, "Br 4p": {"electrons_per_atom": 5.5, "centre_eV": -2.28, "lower_mark_eV": -4.4, "upper_mark_eV": -1.3}}, "shares_within_0.3_eV_of_the_valence_band_top_percent": {"Br 4p": 64, "Ge 4s": 26, "Ge 4p": 4, "Cd 4d": 1, "the rest": 4}, "shares_within_0.3_eV_of_the_conduction_band_bottom_percent": {"Ge 4p": 56, "Br 4p": 7, "Ge 4s": 1, "the rest": 36}, "shares_of_the_highest_filled_state_percent": {"Br 4p": 66, "Ge 4s": 28, "Ge 4p": 2, "Cd 4d": 1, "the rest": 3}, "shares_of_the_lowest_empty_state_percent": {"Ge 4p": 60, "Br 4p": 3, "the rest": 37}}, "ground_state": {"method": "r²SCAN+rVV10", "program": "our DFT code", "energy_above_hull_meV_per_atom": 16, "magnetic_order": "none"}, "notes_on_the_results": {"notes": ["Part of Ge 4p lies far down, among the s bands, which pull its lower mark down to −14.7 eV, and can pull its centre too, which comes out at −5.05 eV, so neither is given as a value.", "The highest energy at which Cs 5p holds most of the states is −7.53 eV, with no empty range between that and the next filled states."]}, "run_times": {"this_property": ["Our DFT code, r²SCAN+rVV10 single point with density of states (15 atoms, 48 k-points, 486-point k-mesh for the density of states): 18 s on 16 vCPUs (AMD EPYC)."]}}